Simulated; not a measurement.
{"formula": "AuSiTe", "space_group": "Pnma", "property": "Bader charges", "method": {"name": "r²SCAN+rVV10, with Bader's analysis of the density", "program": "our DFT code", "known_error": "In our tests on over 100 crystals, our DFT code's and VASP's mean charges of an element differed by 0.01 e in the median, and by about 0.3 e at most, in perchlorates, where our DFT code's match a calculation with all the electrons."}, "notes": ["A Bader charge is not an oxidation state: in a salt it's usually smaller, and in an alloy it also counts how the atoms share the space.", "Our own script averages the atoms' charges, and gives any maximum of the density on a bond between two like atoms of a non-metal or metalloid to those atoms.", "Electrons between the atoms, as in an electride, count as an atom's unless the density has a maximum there.", "The values leave out spin–orbit coupling."], "values": {"mean_charges_e": {"Au": -0.61, "Si": 1.07, "Te": -0.45}, "mean_basin_volumes_Å3": {"Au": 26.3, "Si": 14.2, "Te": 37.3}}, "structure": {"cell": {"a": 6.353, "b": 4.106, "c": 11.929}, "sites": [["Au", "4c", 0.0594, 0.25, 0.0684], ["Si", "4c", 0.3338, 0.25, 0.655], ["Te", "4c", 0.4348, 0.25, 0.8593]], "relaxed_in": "r²SCAN+rVV10", "starting_structure": "a calculated one from the Open Quantum Materials Database"}, "ground_state": {"method": "r²SCAN+rVV10", "program": "our DFT code", "energy_above_hull_meV_per_atom": 73, "magnetic_order": "none"}, "run_times": {"this_property": ["Our DFT code, r²SCAN+rVV10 single point with Bader charges (12 atoms, 288 k-points): 17 s on 16 vCPUs (AMD EPYC)."]}}